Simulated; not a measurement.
{"formula": "Li5AlO4", "space_group": "Pbca", "property": "Bader charges", "method": {"name": "r²SCAN, with Bader's analysis of the density", "program": "our DFT code", "known_error": "In our tests on over 100 crystals, our DFT code's and VASP's mean charges of an element differed by 0.01 e in the median, and by about 0.3 e at most, in perchlorates, where our DFT code's match a calculation with all the electrons."}, "notes": ["A Bader charge is not an oxidation state: in a salt it's usually smaller, and in an alloy it also counts how the atoms share the space.", "Our own script averages the atoms' charges, and gives any maximum of the density on a bond between two like atoms of a non-metal or metalloid to those atoms.", "The remaining notes are on the crystal's structure and ground state.", "The gap in r²SCAN is typically 20 to 30% too narrow, by our tests."], "structure": {"cell": {"a": 8.909, "b": 9.066, "c": 9.032}, "sites": [["Li", "8c", 0.0992, 0.1445, 0.1269], ["Li", "8c", 0.1026, 0.6589, 0.8816], ["Li", "8c", 0.1315, 0.621, 0.1466], ["Li", "8c", 0.1384, 0.1018, 0.3856], ["Li", "8c", 0.1669, 0.6196, 0.6058], ["Al", "8c", 0.1162, 0.123, 0.8559], ["O", "8c", 0.0005, 0.2425, 0.9632], ["O", "8c", 0.0061, 0.5104, 0.7474], ["O", "8c", 0.2321, 0.243, 0.7519], ["O", "8c", 0.2387, 0.038, 0.9855]], "relaxed_in": "r²SCAN", "starting_structure": "a calculated one from the Materials Project"}, "values": {"mean_charges_e": {"Li": 0.88, "Al": 2.53, "O": -1.74}, "mean_basin_volumes_Å3": {"Li": 3.0, "Al": 3.5, "O": 18.2}}, "ground_state": {"method": "r²SCAN", "program": "our DFT code", "energy_above_hull_meV_per_atom": 0, "magnetic_order": "none"}, "run_times": {"this_property": ["Our DFT code, r²SCAN single point with Bader charges (80 atoms, 54 k-points): 27 s on 16 vCPUs (AMD EPYC)."]}}